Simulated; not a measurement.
{"formula": "PbV2O6", "space_group": "C2/m", "property": "Seebeck coefficient against doping and temperature", "of": {"carriers": "holes"}, "method": {"name": "Boltzmann equation at a constant relaxation time, on HSE06's bands with spin–orbit coupling, as our own script fitted them to its levels and r²SCAN's", "program": "The DFT code and BoltzTraP2 26.3.1", "known_error": "In our only tests with gaps over 1 eV in r²SCAN, on three oxides and TiCoSb, whose gaps reach 2.2 eV, it fell short of all 14 measured coefficients, typically by a third. Our checks add no k-points between the lines that a note describes, so a value can occasionally be off by several times what they show, above all where many bands cross near an edge, as in a supercell."}, "notes": ["Each mass is that of one parabolic band with as many holes and the same conductivity or Seebeck coefficient.", "While one sign of carrier conducts, the coefficient depends on how the relaxation time changes with energy, and not on its length. The second set of values has scattering in proportion to the density of states, which in doped crystals missed measurements by more, nearly always falling short, and sometimes had the wrong sign.", "Doping only moves the Fermi level in the static crystal's bands, which is crude at 10²¹ per cm³. Phonon drag and polarons are left out, and whether the crystal can be so doped or so heated isn't calculated.", "The remaining notes are on the crystal's structure and ground state.", "In our tests on thirteen oxides of pentavalent V, the gap in r²SCAN was from 13% narrower than the measured one to 30% wider, and more often wider."], "caution": "Some of these results are doubtful; see the notes after them.", "structure": {"cell": {"a": 15.473, "b": 3.656, "c": 9.349, "beta": 111.14}, "sites": [["Pb", "4i", 0.1243, 0, 0.2201], ["V", "4i", 0.1645, 0, 0.6324], ["V", "4i", 0.395, 0, 0.1535], ["O", "4i", 0.0934, 0, 0.4549], ["O", "4i", 0.11, 0, 0.7928], ["O", "4i", 0.2735, 0, 0.6345], ["O", "4i", 0.3332, 0, 0.3057], ["O", "4i", 0.3325, 0, 0.9711], ["O", "4i", 0.4934, 0, 0.83]], "relaxed_in": "r²SCAN+rVV10", "starting_structure": "a calculated one from the Materials Project"}, "values": {"net_doping_per_cm3": [1e+18, 1e+19, 1e+20, 1e+21], "seebeck_coefficient_microvolt_per_K": {"300 K": [712, 514, 315, 118], "600 K": [770, 572, 373, 176], "900 K": [800, 602, 403, 204]}, "seebeck_coefficient_with_scattering_by_density_of_states_microvolt_per_K": {"300 K": [723, 524, 327, 135], "600 K": [779, 580, 382, 182], "900 K": [806, 608, 409, 209]}, "seebeck_coefficient_by_axis_microvolt_per_K": {"best conducting": {"300 K": [717, 518, 320, 126], "600 K": [779, 580, 382, 185], "900 K": [806, 607, 409, 208]}, "second": {"300 K": [702, 503, 304, 96], "600 K": [743, 544, 345, 144], "900 K": [779, 581, 383, 187]}, "third": {"300 K": [705, 507, 310, 131], "600 K": [776, 578, 380, 184], "900 K": [807, 608, 410, 210]}}, "conductivity_over_relaxation_time_1e18_per_ohm_m_s": {"300 K": [0.0065, 0.065, 0.64, 5.7], "600 K": [0.0057, 0.057, 0.56, 5.4], "900 K": [0.0053, 0.053, 0.53, 5.2]}, "conductivity_over_relaxation_time_by_axis_1e18_per_ohm_m_s": {"best conducting": {"300 K": [0.013, 0.13, 1.3, 12], "600 K": [0.012, 0.12, 1.2, 12], "900 K": [0.012, 0.12, 1.2, 12]}, "second": {"300 K": [0.0055, 0.055, 0.54, 4.6], "600 K": [0.0041, 0.041, 0.41, 3.5], "900 K": [0.0034, 0.034, 0.34, 3.1]}, "third": {"300 K": [0.00058, 0.0058, 0.057, 0.48], "600 K": [0.00052, 0.0052, 0.052, 0.51], "900 K": [0.0005, 0.005, 0.05, 0.5]}}, "fermi_level_below_the_valence_band_top_eV": {"300 K": [-0.16, -0.1, -0.04, 0.04], "600 K": [-0.37, -0.25, -0.13, 0.01], "900 K": [-0.58, -0.4, -0.22, -0.02]}, "conductivity_mass_in_electron_masses": {"300 K": [4.4, 4.4, 4.4, 5.0], "600 K": [5.0, 5.0, 5.0, 5.2], "900 K": [5.3, 5.3, 5.3, 5.4]}, "seebeck_mass_in_electron_masses": {"300 K": [5.4, 5.4, 5.3, 4.4], "600 K": [4.3, 4.3, 4.2, 3.9], "900 K": [3.6, 3.6, 3.6, 3.3]}, "highest_power_factor_over_relaxation_time_1e10_W_per_m_K2_s": {"300 K": 9.4, "600 K": 17, "900 K": 22}, "doping_at_that_power_factor_per_cm3": {"300 K": 5e+20, "600 K": 1e+21, "900 K": 1e+21}, "seebeck_coefficient_at_that_power_factor_microvolt_per_K": {"300 K": 183, "600 K": 176, "900 K": 204}, "gap_of_these_bands_eV": 3.3}, "ground_state": {"method": "r²SCAN+rVV10", "program": "dft", "energy_above_hull_meV_per_atom": 12, "magnetic_order": "none"}, "notes_on_the_results": {"notes": ["The bands are r²SCAN's, corrected by a fit to HSE06's own levels at 39 k-points. Near the edges the fit misses a point that is left out of it by about 6 meV, on average.", "The bands have a gap of 3.30 eV, against a gap of 2.35 eV in r²SCAN with spin–orbit coupling.", "Within 0.3 eV of their top, the valence bands have maxima at a point near k = (1, 0.44, 0) (2 valleys), at a point near k = (1, 0.46, −0.5) (2 valleys, 0.10 eV lower) and at the zone-boundary point k = (0, 0, 0.5) (one valley, 0.25 eV lower). Here k is in the reciprocal axes of the conventional cell. Valleys with a barrier of under 15 meV between them count as one. Where two bands cross, the interpolation can make the crossing look like a valley.", "The sums count the calculated bands' states within 1.2 eV of the band edges, with BoltzTraP2's limit on the Fermi function's argument (fd._FD_XMAX) set to 60. For the second set, our script finds the mean squared velocity at each energy in bins of 0.005 meV, on up to eight randomly shifted k-meshes.", "BoltzTraP2 interpolated the bands from 1,752 k-points that symmetry leaves distinct, and misses further points near the edges by about 1 meV. The crystal's lattice planes lie up to 8.7 Å apart, so each k-point near a band edge was put on a line of 16 across the zone, at right angles to those planes. As a check, the sums were repeated with lines of half as many, and with a Fourier series that is smoother from one line to the next, each time with other random shifts. That changes the given tables of Seebeck coefficients and conductivities by 4% or less, with a coefficient's size taken as at least 86 μV/K and at most 500.", "The values without an axis are for grains of all orientations side by side. In so low a symmetry the axes are the conductivity's principal ones, which are found anew at each doping and temperature. It can conduct under 5% as well along the third as it does at best, so the coefficient there is of little use.", "The highest power factor is sought among the dopings of 10¹⁷ to 10²¹ per cm³ that give the coefficient the carriers' own sign, and leave the Fermi level within 0.5 eV of the gap. At 600 and 900 K it is still rising at one of those limits.", "The remaining notes are on the crystal's structure and ground state.", "The crystal lies 12 meV per atom above another structure of this formula, one built by analogy with a form of PbNb₂O₆, in space group R-3."]}, "run_times": {"this_property": ["r²SCAN single point (18 atoms, 60 k-points): 51 s on 4 vCPUs (Intel Xeon).", "r²SCAN single point (18 atoms, 180 k-points): 13 s on 16 vCPUs (Intel Xeon).", "r²SCAN single point with band energies, 2 runs (18 atoms, 60 k-points): 9 s (bands at 48 k-points) and 16 s (bands at 100 k-points) on 16 vCPUs (Intel Xeon).", "r²SCAN single point with band energies (18 atoms, 60 k-points, bands at 15 k-points): 18 s on 4 vCPUs (Intel Xeon).", "r²SCAN+SOC single point with band energies, 5 runs (18 atoms, 60 k-points): from 20 s (bands at 9 k-points) to 37 s (bands at 79 k-points) on 16 vCPUs, summing to 2.3 min.", "Gaussian-process model of a hybrid's correction to the bands, 3 runs: 1 to 2 s each on 4 vCPUs (AMD EPYC), summing to 5 s.", "HSE06+SOC single point with band energies, 3 runs (18 atoms, 20 k-points, light settings): from 72 s (bands at 9 k-points) to 88 s (bands at 12 k-points) on 16 vCPUs (AMD EPYC), summing to 3.9 min.", "r²SCAN+SOC single point with band energies, 17 runs (18 atoms, 60 k-points, bands at 92 k-points): 34 s to 2.0 min each on 16 vCPUs (Intel Xeon), summing to 23 min.", "BoltzTraP2, band interpolation and Boltzmann transport, 3 runs (18 atoms, 12 bands): from 22 s (888 irreducible k-points) to 32 s (1,752 irreducible k-points) on 4 vCPUs (AMD EPYC), summing to 84 s.", "BoltzTraP2, band interpolation and search for valleys (18 atoms, 12 bands, 194 irreducible k-points): 3 s on 4 vCPUs (AMD EPYC).", "Together these used 8.1 vCPU-hours."]}}